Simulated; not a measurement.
{"formula": "BaNd2Mn2O7", "space_group": "I4/mmm", "property": "Bader charges", "method": {"name": "r²SCAN+U (U = 1.7 eV on Mn), with Bader's analysis of the density", "program": "our DFT code", "known_error": "In our tests on ten compounds of lanthanides with 4f in the core, our DFT code's charge on the lanthanide was 0.03 to 0.08 e higher than VASP's, and no other element's differed by more."}, "notes": ["Sites are numbered by element in the order of the structure's list, and are given only where an element's atoms differ by 0.05 e or more.", "A Bader charge is not an oxidation state: in a salt it's usually smaller, and in an alloy it also counts how the atoms share the space.", "Our own script averages the atoms' charges, and gives any maximum of the density on a bond between two like atoms of a non-metal or metalloid to those atoms.", "Electrons between the atoms, as in an electride, count as an atom's unless the density has a maximum there.", "The remaining notes are on the crystal's structure and ground state.", "Nd is calculated as trivalent, with its 4f electrons held in the core, so their moment and levels are left out. Its PAW file is pslibrary's, regenerated with an added f projector that was set by agreement with VASP.", "r²SCAN+U can choose the wrong magnetic order, or give one to a crystal that really has none."], "caution": "The crystal's structure or ground state is in some doubt; see the notes after the results.", "values": {"mean_charges_e": {"Ba": 1.57, "Nd": 2.17, "Mn": 1.78, "O": -1.35}, "charges_of_unlike_sites_e": {"O1": -1.32, "O2": -1.42, "O3": -1.32}, "mean_basin_volumes_Å3": {"Ba": 20.9, "Nd": 16.5, "Mn": 7.5, "O": 12.6}}, "structure": {"cell": {"a": 3.91, "c": 20.527}, "sites": [["Ba", "2a", 0, 0, 0], ["Nd", "4e", 0, 0, 0.1819], ["Mn", "4e", 0, 0, 0.4005], ["O", "2b", 0, 0, 0.5], ["O", "4e", 0, 0, 0.2942], ["O", "8g", 0, 0.5, 0.1077]], "relaxed_in": "r²SCAN+U (U = 1.7 eV on Mn)", "starting_structure": "a calculated one from the Materials Project"}, "ground_state": {"method": "r²SCAN+U", "program": "our DFT code", "energy_above_hull_meV_per_atom": 6, "magnetic_order_without_4f_moments": "ferromagnetic", "kind_of_order_is_decided_in_this_method": false}, "notes_on_the_results": {"notes": ["The remaining notes are on the crystal's structure and ground state.", "The magnetic order is undecided, since the lowest states are too close to rank with confidence.", "The Mn ions lie on a symmetry axis and, by a rough count from the net moment, may have their d level partly filled, and no run started from a Jahn–Teller distortion that alternates from ion to ion. So r²SCAN+U could have missed a gap that needs such a distortion, or an order of the orbitals or charges.", "The crystal comes out as a metal with its U, which suits insulators: a U favours moments, and an order of charges or orbitals that would open a gap can be missed."]}, "run_times": {"this_property": ["Our DFT code, r²SCAN+U single point with Bader charges (12 atoms, 784 k-points, spin-polarised): 24 s on 16 vCPUs (AMD EPYC)."]}}